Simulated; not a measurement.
{"formula": "LaScC", "space_group": "Pmmn", "property": "surface energy and work function", "of": {"face": "(0 1 2)", "termination": "LaSc, with C at 1.09 Å beneath it as cut"}, "method": {"name": "r²SCAN+rVV10 on a slab", "program": "dft", "known_error": "In our r²SCAN tests, work functions were 0.2 eV too low on average and up to 0.7 (37 faces of 16 crystals), and five elements' mean surface energies within 21% of measurement; compounds' are untested."}, "notes": ["The surface stress is rough: in our test on one face of a metal, it went from 0.8 to 1.9 N/m with the mesh and the thickness.", "Layers, chains or molecules can stay where the learned potential left them, with forces under the limit, so the outer atoms' moves are unsure.", "The cut breaks 9.0 La–Sc (3.58 Å), 4.5 Sc–C (2.32 Å) and 4.5 Sc–Sc (3.15 Å) bonds per nm², for the two new faces together.", "The slab is bare and stoichiometric. A learned potential (PET-OMat) chose its cut and starting positions, from which r²SCAN+rVV10 relaxed it. A reconstruction may have been missed, and no other thickness was tried."], "values": {"surface_energy_J_per_m2": 1.04, "work_function_eV": 3.09, "tensile_surface_stress_averaged_over_directions_N_per_m": 0.6, "outer_atoms_move_out_from_slab_middle_A": {"La": -0.35, "Sc": -0.15}}, "structure": {"origin_choice": 2, "cell": {"a": 3.548, "b": 4.616, "c": 8.433}, "sites": [["La", "2a", 0.25, 0.25, 0.18], ["Sc", "2a", 0.25, 0.25, 0.572], ["C", "2b", 0.25, 0.75, 0.6044]], "relaxed_in": "r²SCAN+rVV10", "starting_structure": "a calculated one from the Alexandria database", "slab": {"atoms": 30, "thickness_A": 15.6, "surface_cell": {"a": 3.55, "b": 12.5, "gamma": 90.0}}}, "ground_state": {"method": "r²SCAN+rVV10", "program": "dft", "energy_above_hull_meV_per_atom": 50, "magnetic_order": "none"}, "run_times": {"this_property": ["The learned potential PET-OMat, first guess at the structure, which DFT may not use (6 atoms): 7 s on 4 vCPUs (AMD EPYC).", "The learned potential PET-OMat, screening and relaxations of candidate slabs, 3 runs (at most 112 atoms): from 58 s to 80 s (both of those: 1 face) on 16 vCPUs, summing to 3.6 min.", "r²SCAN+rVV10 relaxation in a fixed cell, 3 runs (cell with vacuum): from 11 s (12 atoms, 88 k-points, 4 steps) to 64 s (30 atoms, 33 k-points, 6 steps) on 16 vCPUs, summing to 1.9 min.", "r²SCAN+rVV10 single point, 6 runs: from 11 s (6 atoms, 1,728 k-points) to 89 s (30 atoms, 80 k-points, cell with vacuum) on 16 vCPUs, summing to 3.8 min.", "Together these used 2.5 vCPU-hours.", "These runs were for 3 cuts of its faces together."]}}